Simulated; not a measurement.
{"formula": "YRuGe", "space_group": "I4/mmm", "property": "Bader charges", "method": {"name": "r²SCAN, with Bader's analysis of the density", "program": "our DFT code", "known_error": "In our tests on over 100 crystals, our DFT code's and VASP's mean charges of an element differed by 0.01 e in the median, and by about 0.3 e at most, in perchlorates, where our DFT code's match a calculation with all the electrons."}, "notes": ["A Bader charge is not an oxidation state: in a salt it's usually smaller, and in an alloy it also counts how the atoms share the space.", "Our own script averages the atoms' charges, and gives any maximum of the density on a bond between two like atoms of a non-metal or metalloid to those atoms.", "Electrons between the atoms, as in an electride, count as an atom's unless the density has a maximum there."], "values": {"mean_charges_e": {"Y": 1.65, "Ru": -0.73, "Ge": -0.92}, "mean_basin_volumes_Å3": {"Y": 16.3, "Ru": 18.3, "Ge": 24.8}}, "structure": {"cell": {"a": 4.204, "c": 13.449}, "sites": [["Y", "4e", 0, 0, 0.147], ["Ru", "4c", 0, 0.5, 0], ["Ge", "4e", 0, 0, 0.388]], "relaxed_in": "r²SCAN", "starting_structure": "a calculated one from the Open Quantum Materials Database"}, "ground_state": {"method": "r²SCAN", "program": "our DFT code", "energy_above_hull_meV_per_atom": 0, "magnetic_order": "none"}, "run_times": {"this_property": ["Our DFT code, r²SCAN single point with Bader charges (6 atoms, 800 k-points): 19 s on 4 vCPUs (AMD EPYC)."]}}